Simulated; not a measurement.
{"formula": "PmCuOS", "space_group": "P4/nmm", "property": "effective masses", "method": {"name": "r²SCAN without spin–orbit coupling or phonons, as the bare bands' conductivity masses, averaged over each edge's carriers at 300 K", "program": "Our DFT code and BoltzTraP2 26.3.1", "known_error": "We have no test with 4f electrons in the core, and in our tests against HSE06 with spin–orbit coupling, r²SCAN's mean masses were 8% off for the electrons of 12 semiconductors and 13% off for the holes of nine, which were mostly too light."}, "notes": ["A carrier's mass is the harmonic mean over directions.", "The distance to the next band is the least at one k-point, among the states within 0.1 eV of the edge.", "Real 4f levels, which are left out, can lie within the gap, and then take the place of a band edge.", "The remaining notes are on the crystal's structure and ground state.", "Pm is calculated as trivalent, with its 4f electrons held in the core, so their moment and levels are left out. Its PAW file is pslibrary's, regenerated with an added f projector that was set by agreement with VASP.", "r²SCAN puts Cu's and Ag's filled d levels too high, so such a compound's gap is typically 0.6 to 1.1 eV too narrow, and can close."], "structure": {"origin_choice": 2, "cell": {"a": 3.901, "c": 8.426}, "sites": [["Pm", "2c", 0.25, 0.25, 0.3559], ["Cu", "2a", 0.75, 0.25, 0], ["O", "2b", 0.75, 0.25, 0.5], ["S", "2c", 0.25, 0.25, 0.8341]], "relaxed_in": "r²SCAN", "starting_structure": "a calculated one from the Open Quantum Materials Database"}, "values": {"electron_mass_mₑ": 0.4, "electron_masses_by_direction_mₑ": {"in the ab plane": 0.35, "along c": 0.58}, "electron_density_of_states_mass_mₑ": 0.39, "effective_density_of_conduction_states_at_300_K_per_cm3": 6.1e+18, "conduction_bottom_at": "Γ", "distance_to_the_next_conduction_band_eV": 0.29, "hole_mass_mₑ": 1.3, "hole_masses_by_direction_mₑ": {"in the ab plane": 0.94, "along c": 4.8}, "hole_density_of_states_mass_mₑ": 2.8, "effective_density_of_valence_states_at_300_K_per_cm3": 1.1e+20, "valence_top_at": "Γ", "distance_to_the_next_valence_band_eV": 0.0}, "ground_state": {"method": "r²SCAN", "program": "our DFT code", "energy_above_hull_meV_per_atom": 11, "magnetic_order_without_4f_moments": "none"}, "notes_on_the_results": {"notes": ["Two bands meet at the valence top, to within 5 meV."]}, "run_times": {"this_property": ["Our DFT code, r²SCAN single point with band energies, 5 runs (8 atoms, 64 k-points): from 10 s (bands at 161 k-points) to 19 s (bands at 117 k-points) on 4 vCPUs (Intel Xeon), summing to 65 s.", "Our DFT code, r²SCAN single point with band energies, 2 runs (8 atoms, 64 k-points, bands at 320 k-points): 5 s each on 16 vCPUs (AMD EPYC).", "BoltzTraP2, band interpolation and Boltzmann transport (8 atoms, 5 bands, 423 irreducible k-points): 15 s on 4 vCPUs (AMD EPYC).", "Together these used 8.0 vCPU-minutes."]}}